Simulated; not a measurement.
{"formula": "Ag2PbCdF6", "space_group": "P2_1/c", "property": "orbital make-up of the electronic states", "method": {"name": "r²SCAN, with Löwdin's projections of the states", "program": "our DFT code", "known_error": "In our tests on 61 crystals, our DFT code and VASP agreed within 0.05 eV on a centre and 1 point on a share nine times in ten, but another choice of orbitals often changes a share by 10 to 60% of itself, and typically moves a centre by 0.1 eV, or by 0.3 for an early metal's d and 0.7 for a metal's p."}, "notes": ["Our DFT code projects the states on free atoms' orbitals, made orthogonal by Löwdin's method, and our own script averages over energy, so counts and shares are approximate.", "A shell's centre is the mean energy of the middle 80% of its filled states, over all its element's atoms, and its marks are the means around their 10% and 90% points. Its count includes its share of the bonds, so a formally empty shell has one too.", "What a shell has below the lowest energy that is counted, as in the 2s bands of N, O and F, is left out, so its count can be short.", "In our tests against measurement (in arXiv:1505.05245 and arXiv:2007.11150), r²SCAN put the d states of Zn and Cd 1.6 to 3.2 eV too high.", "Energies are from the valence-band top, and states are counted down to −12 eV, or −17 for Pb 6s and Cd 4d. A shell may have gaps between its marks, so its centre is a mean and needn't be a level. Weight in a distant band can pull a mark far out, and the centre too.", "The shares of the highest filled and the lowest empty state are means over any states that are degenerate with them. Those within 0.3 eV can differ, since a flatter band nearby can outweigh that state.", "These states are calculated without spin–orbit coupling, which would split Pb 6p.", "The remaining notes are on the crystal's structure and ground state.", "r²SCAN puts Cu's and Ag's filled d levels too high, so such a compound's gap is typically 1 to 2 eV too narrow, and can close.", "With spin–orbit coupling a gap in r²SCAN is usually too narrow, so it needn't be nearer the real one than the gap without."], "caution": "Some of these results are doubtful; see the notes after them.", "structure": {"cell": {"a": 5.939, "b": 6.215, "c": 10.414, "beta": 124.04}, "sites": [["Ag", "4e", 0.2756, 0.0719, 0.7513], ["Pb", "2a", 0, 0, 0], ["Cd", "2d", 0.5, 0, 0.5], ["F", "4e", 0.1227, 0.0765, 0.2639], ["F", "4e", 0.2722, 0.6773, 0.0764], ["F", "4e", 0.4112, 0.1982, 0.0779]], "relaxed_in": "r²SCAN", "starting_structure": "a calculated one from the Alexandria database"}, "values": {"filled_shells": {"Ag 4d": {"electrons_per_atom": 9.9, "centre_eV": -0.83, "lower_mark_eV": -2.5, "upper_mark_eV": -0.3}, "Pb 6s": {"electrons_per_atom": 1.9, "centre_eV": -5.08, "lower_mark_eV": -7.5, "upper_mark_eV": -0.7}, "Pb 6p": {"electrons_per_atom": 0.7, "centre_eV": -3.98, "lower_mark_eV": -5.3, "upper_mark_eV": -2.0}, "Cd 4d": {"electrons_per_atom": 9.9, "centre_eV": -6.29, "lower_mark_eV": -6.9, "upper_mark_eV": -3.7}, "F 2p": {"electrons_per_atom": 5.7, "centre_eV": -3.47, "lower_mark_eV": -5.1, "upper_mark_eV": -1.6}}, "shares_within_0.3_eV_of_the_valence_band_top_percent": {"Ag 4d": 73, "F 2p": 24, "Pb 6s": 2, "the rest": 1}, "shares_within_0.3_eV_of_the_conduction_band_bottom_percent": {"Pb 6p": 22, "F 2p": 13, "Pb 6s": 4, "Ag 4d": 1, "the rest": 60}, "shares_of_the_highest_filled_state_percent": {"Ag 4d": 74, "F 2p": 24, "the rest": 1}, "shares_of_the_lowest_empty_state_percent": {"Pb 6p": 26, "F 2p": 12, "Pb 6s": 2, "Ag 4d": 1, "the rest": 59}}, "ground_state": {"method": "r²SCAN", "program": "our DFT code", "energy_above_hull_meV_per_atom": 47, "magnetic_order": "none"}, "notes_on_the_results": {"notes": ["The rest of the states lies in shells that aren't named, such as most elements' outer s, or in no orbital, as between the atoms. At the conduction-band bottom it is so large that the named shells are a poor description. Most metals' empty p shells aren't projected on, so their neighbours' counts and shares take in part of that weight."]}, "run_times": {"this_property": ["Our DFT code, r²SCAN single point with density of states (20 atoms, 60 k-points, 630-point k-mesh for the density of states): 45 s on 16 vCPUs (Intel Xeon)."]}}